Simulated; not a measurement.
{"formula": "Ag4AuBi", "space_group": "Pmma", "property": "Mössbauer parameters", "of": {"nucleus": "197Au"}, "method": {"name": "r²SCAN", "program": "dft", "known_error": "Those of linear gold(I) were 11 to 38% too small, and those of square-planar gold(III) up to 1.9 mm/s off, most of all where the measured one is near zero."}, "notes": ["Spin–orbit coupling is left out, which can move the gradients at and beside Au and Bi. In our tests it moved some heavy elements' by next to nothing, and Bi's in Bi₂Se₃ by over half.", "The line was fitted to shifts from −1.47 to +2.45 mm/s, so one outside that range may be further off."], "values": {"sites": {"Au": {"isomer_shift_mm_per_s": null, "quadrupole_splitting_mm_per_s": 0.65, "Vzz_1e21_V_per_m2": 6.17, "asymmetry": 0.01, "Vzz_axis": "along a"}}}, "structure": {"cell": {"a": 7.915, "b": 4.259, "c": 7.235}, "sites": [["Ag", "2a", 0, 0, 0], ["Ag", "2f", 0.25, 0.5, 0.0186], ["Ag", "4j", 0.0218, 0.5, 0.7014], ["Au", "2e", 0.25, 0, 0.7323], ["Bi", "2e", 0.25, 0, 0.3386]], "relaxed_in": "r²SCAN", "starting_structure": "a calculated one from the Alexandria database"}, "ground_state": {"method": "r²SCAN", "program": "dft", "energy_above_hull_meV_per_atom": 99, "magnetic_order": "none"}, "notes_on_the_results": {"notes": ["The parameters are for atoms at rest. Velocities are for the γ ray of 77.3 keV. The splitting has the sign of eQVzz, for the ground level's tabulated quadrupole moment Q of +547 mb (Stone, IAEA, INDC(NDS)-0833, 2021).", "At Au the isomer shift comes out as +2.56 mm/s.", "At Au, a coarser mesh of k-points changes the quadrupole splitting by 0.07 mm/s.", "By Löwdin's projections in the DFT code, Au's d orbitals hold 9.78 electrons, and dxy + dx²−y² − (dxz + dyz)/2 − dz² is −0.02, with z along the axis of Vzz. These counts move charge from anions to cations, so they compare only between sites with like neighbours, and to about 0.03 electron. A positive imbalance makes Vzz more positive, but uneven p orbitals, which aren't counted, often outweigh it.", "The isomer shift is against a source in Pt, from the density at the nucleus by a straight line that is fitted to the measured shifts of 12 sites. It misses those by nearly a fifth of their range, so the shift isn't given as a value."]}, "run_times": {"this_property": ["r²SCAN single point with electric field gradients (12 atoms, 792 k-points): 59 s on 4 vCPUs (Intel Xeon).", "r²SCAN single point with electric field gradients on a coarser k-mesh as a check (12 atoms, 360 k-points): 59 s on 4 vCPUs (Intel Xeon).", "r²SCAN single point (12 atoms, 360 k-points): 81 s on 4 vCPUs (Intel Xeon).", "Together these used 13 vCPU-minutes."]}}